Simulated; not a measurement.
{"formula": "Ti3Cr8Al", "space_group": "R3m", "property": "relaxed structure and formation energy", "method": {"name": "r²SCAN", "program": "dft", "known_error": "On alloys and other crystals with few anions or none in our tests, it missed measured formation enthalpies by 0.05 eV per atom and volumes by 1.5% on average. Its competing phases and elements may have used any of our builds. Put on one zero, their energies agreed within 0.13 meV per atom in nine of ten, but about one magnetic run in fifty ended in another state."}, "notes": ["A learned potential took the relaxation's first steps, and DFT finished it. No distortion of lower symmetry was looked for, except any that an order of spins or orbitals brings, so the crystal may be unstable against one.", "The hull is built from a list of measured and predicted phases of these elements, in the same method. Most of those were relaxed by a learned potential and then loosely by DFT, which in a few left the potential's cell as it was.", "In our tests the cohesive energies of 22 transition metals missed by 0.4 eV per atom on average, and a compound carries its elements' errors in proportion.", "The states at the Fermi level are averaged over about 0.1 eV.", "A label such as Ti1 counts that element's sites, in the structure's order.", "The formation energy is relative to ω-Ti (lower in r²SCAN than its usual form), antiferromagnetic bcc Cr and fcc Al.", "Our list of phases has no other structure of this formula, so none was compared.", "r²SCAN puts the magnetic metals Cr, Fe and Co too low in energy beside many of their compounds, so one that has been made can seem unstable, most of all where that element is among its competing phases. In our tests, the formation energies of CoSb, Co₂P, Zr₂Co, HfCo₂, FeGe, FeSi and Cr₃Si lay about 0.1 to 0.2 eV per atom above measured ones, but those of Pt's alloys with Cr or Fe (CrPt₃, FePt, FePt₃ and Fe₃Pt) lay about as far below."], "values": {"formation_energy_eV_per_atom": 0.103, "energy_above_hull_meV_per_atom": 202, "cohesive_energy_eV_per_atom": 3.69, "band_gap_eV": 0.0, "states_at_fermi_level_per_eV_per_atom": 0.74, "unenhanced_sommerfeld_coefficient_mJ_per_K2_per_mol_of_atoms": 1.73, "density_g_per_cm3": 6.21, "volume_Å3_per_atom": 13.07, "magnetic_order": "none", "dimensions_of_bonding": 3, "is_polar": true, "nearest_neighbours_Å": {"Cr–Cr": 2.38, "Cr–Al": 2.8, "Ti–Cr": 2.8}, "neighbours": {"Ti1": "12 Cr (3 at 2.80 and 9 at 2.81 Å), 3 Al at 2.94 Å and 1 Ti at 2.96 Å", "Ti2": "12 Cr (3 at 2.81 and 9 at 2.82 Å) and 4 Ti (3 at 2.95 and 1 at 2.96 Å)", "Ti3": "12 Cr (6 at 2.81, 3 at 2.82 and 3 at 2.84 Å), 1 Al at 2.93 Å and 3 Ti at 2.95 Å", "Cr1": "6 Cr (3 at 2.38 and 3 at 2.41 Å), 3 Ti at 2.81 Å and 3 Al at 2.82 Å [icosahedron]", "Cr2": "6 Cr (3 at 2.40 and 3 at 2.43 Å) and 6 Ti (3 at 2.81 and 3 at 2.82 Å) [icosahedron]", "Cr3": "6 Cr (1 at 2.38, 3 at 2.40 and 2 at 2.41 Å), 1 Al at 2.80 Å and 5 Ti (2 at 2.81, 2 at 2.82 and 1 at 2.84 Å) [icosahedron]", "Cr4": "6 Cr (2 at 2.39, 3 at 2.41 and 1 at 2.43 Å), 4 Ti (1 at 2.80, 2 at 2.81 and 1 at 2.82 Å) and 2 Al at 2.81 Å [icosahedron]", "Al": "12 Cr (3 at 2.80, 6 at 2.81 and 3 at 2.82 Å) and 4 Ti (1 at 2.93 and 3 at 2.94 Å)"}, "lowest_mixture_of_other_formulas": [{"formula": "Cr", "share_of_atoms": 0.667}, {"formula": "Ti3Al", "space_group": "P6_3/mmc", "share_of_atoms": 0.333, "formation_energy_eV_per_atom": -0.296, "structure_is_from": "the Materials Project"}], "energy_above_that_mixture_meV_per_atom": 202}, "structure": {"cell": {"a": 4.802, "c": 23.561}, "sites": [["Ti", "3a", 0, 0, 0], ["Ti", "3a", 0, 0, 0.1255], ["Ti", "3a", 0, 0, 0.501], ["Cr", "3a", 0, 0, 0.3137], ["Cr", "3a", 0, 0, 0.812], ["Cr", "9b", 0.167, 0.833, 0.3957], ["Cr", "9b", 0.1671, 0.8329, 0.8966], ["Al", "3a", 0, 0, 0.6255]], "relaxed_in": "r²SCAN", "before_relaxation": {"source": "a calculated one, made by putting other elements into a structure from the Materials Project or the Crystallography Open Database and relaxing it with the learned potential PET-OMat", "space_group": "R3m", "cell": {"a": 4.833, "c": 23.657}, "sites": [["Ti", "3a", 0, 0, 0], ["Ti", "3a", 0, 0, 0.1257], ["Ti", "3a", 0, 0, 0.5013], ["Cr", "3a", 0, 0, 0.3128], ["Cr", "3a", 0, 0, 0.813], ["Cr", "9b", 0.167, 0.833, 0.3961], ["Cr", "9b", 0.1669, 0.8331, 0.8968], ["Al", "3a", 0, 0, 0.6255]]}}, "notes_on_the_results": {"notes": ["No lower state came from starting with parallel or opposed spins."]}, "run_times": {"relaxation_and_ground_state": ["The learned potential PET-OMat, first guess at the structure, which DFT may not use (12 atoms): 8 s on 4 vCPUs (AMD EPYC).", "r²SCAN single point, 17 runs (12 atoms): from 15 s (242 k-points, light settings) to 50 s (500 k-points) on 4 vCPUs (AMD EPYC), summing to 9.9 min.", "r²SCAN single point (12 atoms, 242 k-points, spin-polarised, light settings): 26 s on 16 vCPUs (AMD EPYC).", "r²SCAN relaxation, 3 runs (12 atoms, 256 k-points): from 12 s (5 steps) to 46 s (spin-polarised, 8 steps) on 16 vCPUs (AMD EPYC), summing to 95 s.", "r²SCAN single point (12 atoms, 196 k-points, spin-polarised, light settings): 6.0 min on 4 vCPUs (AMD EPYC).", "r²SCAN single point with band energies (12 atoms, 256 k-points, bands at 154 k-points): 13 s on 16 vCPUs (AMD EPYC).", "Together these used 1.7 vCPU-hours."]}}